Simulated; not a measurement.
{"series": "Films of Al3V (D022) with diffuse faces", "what_changes": "the face and the current's direction", "about": "These values are gathered from the members' own records, and the series may have further members that aren't given here. A pair of members is compared in the methods that have both. The methods disagree on it if two put it in opposite orders, each by more than any stated margin, and it's otherwise too close to tell if one is within that margin. Signs are counted likewise. A percentage is null where the mean size is within the margin. Agreement between methods doesn't show that they're right.", "quantities": [{"quantity": "the resistivity at 10 nm and 295 K, in µΩ cm", "methods_and_checks": ["Plane-wave PAW DFT, on perfect crystals, each at its functional's own 0 K lattice. Each film or square line is a flawless single crystal at 295 K, with the bulk's bands, and with walls that are assumed to scatter every electron diffusely. Grain boundaries, liners, surface states and confinement are left out, so the narrowest widths only show that model's limit. It's solved in the relaxation-time approximation, in which each state takes the transport time of the nearest patch of the Fermi surface in the bulk's full Boltzmann solution for scattering by phonons. A mean is over 192 evenly spread orientations, as for long grains in series. This model passed its lab check on elemental metals' films. With diffuse faces the main method differed from 16 measured rises in resistivity of thin single-crystal films, of 6 elemental metals and nearly all from one laboratory, by 39% on average (12 too low), where our limit for passing is 50%, and gave about half of the one magnet's. It differed from 12 less certain values by a factor of 1.5 on average. An earlier study of this model missed a stricter limit on more films. Lines are unchecked. No compound has a firm check. The indices count a conventional cell whose a, b and c are 3.74, 3.74 and 8.24 Å."], "members": [{"member": "(001), with the current along [100]", "r²SCAN": 97.8, "PBEsol": 69.6, "RPBE": 87.0}, {"member": "(001), with the current at right angles to [100]", "r²SCAN": 97.8, "PBEsol": 69.6, "RPBE": 87.0}, {"member": "(100), with the current along [010]", "r²SCAN": 110.0, "PBEsol": 84.5, "RPBE": 99.4}, {"member": "(100), with the current at right angles to [010]", "r²SCAN": 63.0, "PBEsol": 50.7, "RPBE": 57.1}, {"member": "(110), with the current along [1-11]", "r²SCAN": 71.1, "PBEsol": 57.1, "RPBE": 65.3}, {"member": "(110), with the current at right angles to [1-11]", "r²SCAN": 87.6, "PBEsol": 69.5, "RPBE": 80.6}, {"member": "(101), with the current along [010]", "r²SCAN": 105.0, "PBEsol": 82.0, "RPBE": 96.5}, {"member": "(101), with the current at right angles to [010]", "r²SCAN": 72.5, "PBEsol": 60.4, "RPBE": 67.0}, {"member": "(111), with the current along [1-10]", "r²SCAN": 97.2, "PBEsol": 77.7, "RPBE": 90.8}, {"member": "(111), with the current at right angles to [1-10]", "r²SCAN": 69.6, "PBEsol": 56.9, "RPBE": 63.5}], "agreement": {"margin": 0.9, "all methods": {"on_each_member's_sign": {"agree": 10, "disagree": 0}, "on_each_pair's_order": {"agree": 39, "disagree": 0, "too_close_to_tell": 6}}, "PBEsol against r²SCAN": {"on_each_member's_sign": {"agree": 10, "disagree": 0}, "on_each_pair's_order": {"agree": 39, "disagree": 0, "too_close_to_tell": 6}, "mean_difference": -19.4, "mean_absolute_difference_as_percent_of_the_mean_size": 22.2, "mean_absolute_difference_in_changes_between_members_as_percent_of_their_mean_size": 39.2}, "RPBE against r²SCAN": {"on_each_member's_sign": {"agree": 10, "disagree": 0}, "on_each_pair's_order": {"agree": 42, "disagree": 0, "too_close_to_tell": 3}, "mean_difference": -7.74, "mean_absolute_difference_as_percent_of_the_mean_size": 8.9, "mean_absolute_difference_in_changes_between_members_as_percent_of_their_mean_size": 12.8}}}]}